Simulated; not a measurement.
{"material": "P4₂/mnm MgF₂(110) on P4/mmm TiAl(001)", "what": "A dielectric film's permittivity, and the inverse capacitance of its ideal interface, calculated in r²SCAN+rVV10", "check_against_measurements": "The interface capacitance from this method failed its check against measurements, so it is only an ideal, abrupt interface's and shouldn't be taken for a real device's. On six measured capacitors it did worse than guessing, being about 60 m²/F too low for two of amorphous Al₂O₃, for which sapphire stood in, and from 7 too low to 9 too high for the others. The permittivities were far better than guessing, but also missed the bars that were set beforehand: the static one through a few crystals with soft modes, and the electronic one narrowly.", "cell": {"method": "Both lattices are from r²SCAN+rVV10 in VASP, and the electrode is strained to fit the film. This is the pair's smallest fit, whose faces needn't be those that would grow. The learned potential PET-MAD, with D3's dispersion, relaxed 32 placings and chose the endings and how the two lie. r²SCAN+rVV10 in our DFT code then relaxed the stack to 0.01 eV/Å, within any symmetry that it nearly had, and with the electrode's last 3 Å held where that potential left it. The DFT runs have no spin. It wasn't searched for unstable modes, and nothing tests whether the two would react.", "film": {"bulk_lattice_lengths_A": [4.586, 4.586, 3.027], "atoms": 84, "thickness_between_outer_atoms_A": 22.1, "plane_at_the_interface_before_relaxing": "2 F"}, "electrode": {"bulk_lattice_lengths_A": [2.806, 2.806, 4.061], "atoms": 30, "thickness_between_outer_atoms_A": 10.1, "plane_at_the_interface_before_relaxing": "5 Ti", "strain_in_the_plane": "+3.4% and −3.5%"}, "shortest_distance_across": "2.04 Å, from the electrode's Ti to the film's F"}, "definitions": "The permittivity is along the film's normal. For a film of thickness t, 1/C per area is t/(ε ε₀) plus this one interface's inverse capacitance, and a capacitor's other interface adds its own. t counts from where the film would begin if all its atoms had the density of its middle, and each Å by which that plane is moved into the film adds 11.29/ε m²/F. A negative value only means that the film acts thinner than t. The added oxide thickness is the same quantity in Å of SiO₂. The electrode's imperfect screening is included. A small part of that, the Fermi level's rise within its bands, was worked out from its levels outside the program. Here t counts from 1.54 Å above the electrode's highest atom. Our DFT code's own output counts t from the input's dielectric_boundary, midway between the two sides, and lacks that small part, so it prints another value.", "with_relaxed_ions": {"method": "r²SCAN+rVV10, on 5×4 k-points with 0.15 eV of Gaussian smearing. A charged sheet over the film draws in 3×10¹² electrons per cm², and the values come from a straight line through the potential's change in the film. The ions relax in its field, at 0 K, with the film free along its normal and in shear but clamped in its plane. Constant forces cancel those that the first relaxation left.", "program": "Our DFT code (PAW, 500 eV)", "known_error": "The permittivity was a median of 4% from measurements at room temperature, on 39 crystals, but four of the five measured above 30 came out 18 to 110% too high. The inverse capacitance failed its check, and in trials on about 40 stacks a thicker film, a tighter relaxation or an electrode's finer k-mesh moved it by up to 0.8 m²/F, but for one that then fell into another structure.", "errors_from_the_lines_bend_and_any_leak_alone": {"permittivity": 0.03, "inverse_capacitance_m2_per_F": 0.1}, "static_permittivity": 5.39, "inverse_interface_capacitance_m2_per_F": -2.4, "added_oxide_thickness_A": -0.8}, "with_frozen_ions": {"method": "r²SCAN+rVV10, on 5×4 k-points with 0.15 eV of Gaussian smearing. A charged sheet over the film draws in 3×10¹² electrons per cm², and the values come from a straight line through the potential's change in the film. The ions are frozen.", "program": "Our DFT code (PAW, 500 eV)", "known_error": "The permittivity was 5% too high on average, against 36 measured crystals. This inverse capacitance wasn't compared with measurements. A k-mesh twice as fine moved it by up to 0.3 m²/F on ten electrodes. VASP repeated it within 0.5 on five of the six stacks that had a value in both codes.", "errors_from_the_lines_bend_and_any_leak_alone": {"permittivity": 0.0009, "inverse_capacitance_m2_per_F": 0.03}, "electronic_permittivity": 1.96, "inverse_interface_capacitance_m2_per_F": -1.3, "added_oxide_thickness_A": -0.4}, "bulk_crystal": {"method": "The dielectric response of the film's bulk crystal in r²SCAN+rVV10, along the film's normal, at 0 K and in a fixed cell", "program": "our DFT code", "known_error": "Against measurements, the electronic value was 5% too high on average (41 crystals). The static one was a median of 5% off (43), but up to 60% too high where a mode is soft, and over three times too high in rutile.", "pressure_at_this_lattice_GPa": 1.2, "static_permittivity": 5.29, "electronic_permittivity": 1.96}, "structure": {"about": "As relaxed above. The first 84 atoms are the film's.", "cell_in_the_plane_A": [[6.053, 0.0], [0.0, 6.486]], "symbols": "F Mg Mg F F F F Mg Mg F F F F Mg Mg F F F F Mg Mg F F F F Mg Mg F F F F Mg Mg F F F F Mg Mg F F F F Mg Mg F F F F Mg Mg F F F F Mg Mg F F F F Mg Mg F F F F Mg Mg F F F F Mg Mg F F F F Mg Mg F F F Al Ti Al Ti Al Ti Al Ti Al Ti Al Ti Al Ti Al Ti Al Ti Al Ti Al Ti Al Ti Al Ti Al Ti Al Ti", "positions_A": "5.85 3.58 40.12; -0.21 0.34 38.69; 1.31 3.58 38.99; 1.31 5.60 38.90; 1.31 1.56 38.90; 5.85 3.58 37.57; 5.85 0.34 36.78; -0.21 3.58 35.61; 1.31 0.34 35.47; 1.31 2.29 35.55; 1.31 4.87 35.55; -0.21 0.34 34.21; -0.21 3.58 33.61; -0.21 0.34 32.25; 1.31 3.58 32.32; 1.31 5.54 32.27; 1.31 1.62 32.27; -0.21 3.58 31.02; -0.21 0.33 30.28; -0.21 3.58 29.05; 1.31 0.33 28.99; 1.31 2.30 29.03; 1.31 4.86 29.03; -0.21 0.34 27.71; -0.21 3.58 27.07; -0.21 0.33 25.73; 1.31 3.58 25.79; 1.30 5.54 25.75; 1.31 1.61 25.75; -0.21 3.57 24.51; -0.20 0.34 23.75; 5.84 3.57 22.55; 1.30 6.82 22.44; 1.31 2.30 22.51; 1.30 4.85 22.51; 5.83 6.84 21.16; 5.84 3.56 20.58; -0.21 0.38 19.12; 1.30 3.58 19.36; 1.28 5.52 19.30; 1.33 1.63 19.30; -0.20 3.48 18.02; 2.82 3.58 40.12; 2.82 0.34 38.69; 4.33 3.58 38.99; 4.33 5.60 38.90; 4.33 1.56 38.90; 2.82 3.58 37.57; 2.82 0.34 36.78; 2.82 3.58 35.61; 4.33 0.34 35.47; 4.33 2.29 35.55; 4.33 4.87 35.55; 2.82 0.34 34.21; 2.82 3.58 33.61; 2.82 0.34 32.25; 4.33 3.58 32.32; 4.33 5.54 32.27; 4.33 1.62 32.27; 2.82 3.58 31.02; 2.82 0.33 30.28; 2.82 3.58 29.05; 4.33 0.33 29.00; 4.33 2.30 29.03; 4.33 4.86 29.03; 2.82 0.34 27.71; 2.82 3.58 27.07; 2.82 0.33 25.73; 4.33 3.58 25.79; 4.33 5.54 25.75; 4.33 1.61 25.75; 2.82 3.58 24.51; 2.81 0.33 23.75; 2.82 3.58 22.55; 4.33 6.82 22.46; 4.32 2.30 22.52; 4.34 4.85 22.52; 2.83 6.80 21.16; 2.83 3.59 20.58; 2.82 6.77 19.13; 4.33 3.58 19.34; 4.38 5.52 19.24; 4.29 1.63 19.23; 2.81 3.67 18.02; 1.91 2.28 6.00; 2.51 4.22 7.93; 1.91 2.28 10.00; 2.52 4.22 12.01; 1.90 2.31 14.07; 2.53 4.22 16.08; 3.12 6.17 6.00; 3.73 1.63 7.93; 3.12 6.17 10.00; 3.72 1.64 12.03; 3.12 6.14 14.03; 3.71 1.54 15.95; 5.54 0.98 6.00; 0.09 2.93 7.93; 5.54 0.98 10.00; 0.09 2.93 12.01; 5.54 1.01 14.03; 0.08 2.93 16.08; 0.70 4.87 6.00; 1.30 0.33 7.93; 0.70 4.88 10.00; 1.30 0.33 12.04; 0.71 4.84 14.07; 1.30 0.33 15.89; 4.33 3.58 6.00; 4.94 5.52 7.93; 4.33 3.58 10.00; 4.94 5.51 12.03; 4.33 3.58 14.09; 4.95 5.61 15.95"}, "run_times": ["structure search with the learned potential PET-MAD and D3 (114 atoms): 163 s on 16 vCPUs (AMD EPYC).", "r²SCAN+rVV10 relaxation of the stack in our DFT code (114 atoms): 595 s on 16 vCPUs (AMD EPYC).", "r²SCAN+rVV10 gating of the stack with frozen ions in our DFT code (114 atoms): 616 s on 16 vCPUs (AMD EPYC).", "r²SCAN+rVV10 gating of the stack with relaxed ions in our DFT code (114 atoms): 1,097 s on 32 vCPUs (AMD EPYC).", "r²SCAN+rVV10 dielectric response of the bulk crystal in our DFT code (6 atoms): 23 s on 16 vCPUs (AMD EPYC)."]}